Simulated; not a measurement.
{"formula": "YNi2Sb2", "space_group": "P4/nmm", "property": "optical response and colour of a metal", "method": {"name": "r²SCAN", "program": "dft", "known_error": "In our tests on 21 metals, its reflectance near 633 nm missed the measured one by 4 percentage points in the median, but by 19 to 28 in copper, TiN and AuAl₂, and in an earlier test by 38 in VN."}, "notes": ["The spectrum is that of independent particles, without local fields or spin–orbit coupling. The free electrons' damping isn't calculated, but taken as 0.1 eV. The transitions between bands are smeared by 0.1 eV, and their lifetimes, which would smooth peaks and dips, are left out.", "A reflectance is a flat surface's at normal incidence, and the colour is that of its mirror reflection in daylight. They and ε are means over polarisations. The film is free-standing and has that mean ε, and the sunlight is AM1.5G. The sphere is far smaller than the wavelength, and a value for a range is a mean over photon energy.", "The lowest plasmon is taken as the first energy at which ε₁ rises through zero with an ε₂ under 2, or under 5 if that zero is sharp. The strongest peak of energy loss can lie far higher. Over 8 eV ε₁ often grazes zero, so the plasmon can be many eV wide, and another zero could have counted. Its energy hasn't been tested against measurement."], "caution": "The crystal's structure or ground state is in some doubt; see the notes after the results.", "values": {"unscreened_plasma_energy_of_free_electrons_eV": 3.92, "least_unscreened_plasma_energy_over_polarisations_eV": 3.55, "polarisation_of_plasmon_and_onset": "across c", "lowest_plasmon_eV": 16.17, "interband_onset_eV": null, "reflectance_percent": {"450 nm": 47, "550 nm": 52, "633 nm": 53, "650 nm": 53}, "permittivity_at_633_nm": {"ε1": 0.14, "ε2": 19}, "interband_ε2": {"0.5 eV": 59, "0.75 eV": 47, "1 eV": 27, "1.25 eV": 20, "1.5 eV": 18, "2 eV": 18, "3 eV": 10, "5 eV": 8.0}, "colour_CIELAB": {"L*": 77, "a*": -2, "b*": 4, "C*": 5}, "sunlight_absorbed_by_an_opaque_piece_percent": 44, "daylight_through_a_10_nm_film_percent": 26, "width_of_hyperbolic_range_eV": 0.0, "absorption_of_a_small_sphere_in_water_um2_per_um3": {"400 to 700 nm": 18, "700 to 1350 nm": 6.8}, "mean_interband_ε2_from_800_to_2500_nm": 33}, "structure": {"origin_choice": 2, "cell": {"a": 4.396, "c": 9.929}, "sites": [["Y", "2c", 0.25, 0.25, 0.2346], ["Ni", "2a", 0.75, 0.25, 0], ["Ni", "2c", 0.25, 0.25, 0.6261], ["Sb", "2b", 0.75, 0.25, 0.5], ["Sb", "2c", 0.25, 0.25, 0.8733]], "relaxed_in": "r²SCAN", "starting_structure": "a calculated one from the Open Quantum Materials Database"}, "ground_state": {"method": "r²SCAN", "program": "dft", "energy_above_hull_meV_per_atom": 93, "magnetic_order": "none"}, "notes_on_the_results": {"notes": ["The free electrons' plasma energy is 3.92 eV (4.1 across c and 3.6 along c). The plasmon is given for light polarised across c, where the crystal conducts best. That polarisation's ε₁ first rises through zero at 1.56 eV, but with an ε₂ of 21 that is too damped to count as a plasmon. The lowest zero that is sharp, or has little loss, is the plasmon at 16.17 eV.", "Up to 8 eV, the mean ε₂ of the transitions between bands has local peaks of 13 at 3.9 eV and 10 at 5.6 eV. For light polarised across c, the ε₂ of the transitions between bands is already over 1 at 0.3 eV, the lowest energy that is looked at, so no onset is given. A clear window, in which it stays under 1 just above the plasmon, is looked for only where the plasmon lies under 5 eV.", "At 633 nm, by axis, ε is −1.8 + 21i across c and 4.1 + 16i along c. Depending on the polarisation, it reflects 56% across c and 46% along c, a contrast of 10 points.", "Between 0.5 and 5 eV, a small sphere of it in water absorbs with its most prominent peak at 3.36 eV, where its cross-section for each volume is 30 μm² per μm³ and ε is 1.2 + 8.8i. By 5 eV that cross-section has risen further, to 53. The sphere's plasmon needs ε₁ near −3.5 and a small ε₂.", "From 1.79 eV to 3.06 eV, ε₁ is negative for one polarisation and positive for another, and that is the widest of several such stretches. But to count as hyperbolic it has to be larger in size than ε₂ in both, and no such range is 0.05 eV wide. Within that stretch it comes nearest at 2.32 eV, where ε is −2.8 + 17i across c and 2.5 + 15i along c.", "The remaining notes are on the crystal's structure and ground state.", "Learned potentials relaxed some other structures of this formula and put them higher, and DFT didn't calculate them, so one may still be lower."]}, "run_times": {"this_property": ["r²SCAN single point with independent-particle optics (10 atoms, 294 k-points, 147-point k-mesh for the optics, 164 bands, k·p interpolation between the k-points): 76 s on 4 vCPUs (AMD EPYC)."]}}